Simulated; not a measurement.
{"material": "amorphous MgAl₂O₄", "defect": "Si in place of Al", "method": "These results are calculated by density functional theory, in the hybrid HSE06 unless a key names another functional. The film is modelled by 6 periodic cells, with no surface, which were chosen from 8 for a low energy and a wide gap. First the learned potential PET-MAD-S 1.6 quenched them from the melt at about 60 K/ps, with springs to keep hot anions from pairing. r²SCAN then aged each by keeping whichever of over 100 local disturbances lowered it, and r²SCAN+rVV10 relaxed it to zero stress. Plain r²SCAN then relaxed its atoms once more. Each site is a random Al atom of a cell. The film only relaxes about the defect, and isn't melted or annealed with it, so an impurity that was there during growth may be bonded otherwise. Our plane-wave PAW DFT code relaxed each charge at fixed volume and spin, first in r²SCAN (500 eV) from distorted starts and from the neighbouring charges' structures, and then in HSE06 (450 eV) from the best of those, at the k-point (¼, ¼, ¼), with Γ too for the band edges. Spin–orbit coupling and zero-point motion are left out. Charged cells have Kumagai and Oba's correction, and vertical levels that of Gake et al., both in our own code, with the film's dielectric constants from perturbation theory in r²SCAN, at Γ in one to three of its cells.", "known_error": "In our tests, mostly on vacancies, H and main-group guests in oxides and nitrides, a site's thermodynamic level in HSE06 moved by 0.05 eV in VASP at the same structures (root mean square), by 0.2 in a cell four times as large, and by 0.2 with 60% more starts, which moved a mean of six sites by 0.1. Most hardly moved, and a few by 1 eV or more. Those starts moved HSE06's vertical levels by 0.4 eV, and formation energies in both HSE06 and r²SCAN by 0.2, apart from two sites in Si₃N₄. Where we compared them, HSE06's gaps of such cells lay from about 1.5 eV under measured ones (SiO₂ and AlN) to about 1 over (Nb₂O₅), so whether a level near an edge is in a real film's gap isn't settled.", "check_against_measurements": "In HSE06, eleven vertical levels in amorphous oxides were 0.9 eV from measured absorption, photoemission and detrapping energies (root mean square), which misses our bar of 0.6, though an absorption also has the attraction that these leave out. The error in a change was 1.2 eV, against 2.1 for predicting none. HSE06's thermodynamic levels in two silicate glasses failed against redox potentials in melts: under 80% of pairs were in order, and changes were worse than predicting none. A melt compensates each charge and these cells don't, and the errors follow the defect's charge, by about 1 eV for each unit.", "definitions": "A level is the Fermi level at which two relaxed charges are equal in energy, whatever barrier lies between them. A vertical level keeps the atoms of its first charge, and has no attraction between electron and hole. Each method's edges are its own highest filled and lowest empty levels of the same cell with nothing added. They can be tail states, and they and the film's own traps can lie on the miscoordinated atoms that a fast quench leaves. U is the level at which a charge gains an electron less that at which it loses one. It is given only at sites where every carrier is on or beside the defect, and the spin on the Si changes in both steps with no bond between anions made or broken, so its mean needn't be the difference of the mean levels. A carrier counts as spread if under about half of it lies in a sphere of 15 atoms' volume. So small a cell can't hold a shallow, hydrogen-like state. A state with no unpaired electron is spin-restricted. Each method has its own state of each charge, which is the lowest that it found, except that one with a spread carrier has to be 0.7 eV lower to count, and one with a carrier trapped elsewhere 0.5 eV. Charges that weren't tried can be lower, as the film itself can trap further carriers. A bond is any contact within 0.45 Å of the covalent radii's sum that no third atom bridges at over 80°. Formation energies have the Fermi level at the method's own valence edge, and exchange atoms with Si and fcc Al. They leave out what the glass itself gained, where undoing the defect shows a gain. If the Si held all the change, its formal valence would be the charge plus 3. An atom's spin or share is that in its Voronoi cell.", "charges_tried": ["+1", "0", "−1"], "site": "5 of 6", "place_angstrom": [0.39, 2.0, 6.72], "bonds_of_the_Al_that_was_there_in_r2scan": "O at 1.70, O at 1.76, O at 1.78, O at 1.78 Å", "the_host_cells_atoms_by_number_of_bonds_in_r2scan": {"Al": {"4": 20, "5": 8, "6": 2}, "Mg": {"4": 2, "5": 10, "6": 3}, "O": {"2": 1, "3": 31, "4": 27, "5": 1}}, "structure_before_relaxing_made_from_the_r2scan_host": {"lattice_angstrom": [[10.273, 0.013, -0.194], [0.013, 10.474, -0.125], [-0.193, -0.126, 10.671]], "positions_angstrom": {"Al1": [0.0, 4.63, 5.77], "Al2": [-0.74, 8.29, 9.81], "Al3": [2.14, 2.19, 1.51], "Al4": [6.26, 0.18, 3.02], "Al5": [10.37, 5.87, 7.88], "Al6": [6.32, 7.61, 3.11], "Al7": [8.72, 0.2, 7.76], "Al8": [4.37, 4.16, 2.86], "Al9": [6.76, 8.3, 8.39], "Al10": [1.55, 3.83, 8.98], "Al11": [5.76, 2.62, 5.35], "Al12": [2.84, 1.79, 7.32], "Al13": [0.47, 4.34, 3.22], "Al14": [10.03, 9.59, 5.13], "Al15": [5.67, 7.75, 0.19], "Al16": [7.42, 4.69, 3.81], "Al17": [4.22, 7.07, 7.0], "Al18": [1.99, 5.23, 0.73], "Al19": [8.89, 7.08, 4.88], "Al20": [1.87, 9.85, 3.3], "Al21": [3.37, 7.09, 2.07], "Al22": [8.21, 9.26, 1.19], "Al23": [4.04, 2.25, 9.88], "Al24": [7.39, 5.6, 9.56], "Al25": [3.21, 9.49, 5.88], "Al26": [6.65, 3.67, 0.79], "Al27": [2.37, 7.4, 9.91], "Al28": [8.36, 1.2, 10.35], "Al29": [5.61, 0.79, 7.33], "Mg30": [6.28, 5.41, 6.61], "Mg31": [3.41, 10.07, 0.82], "Mg32": [1.05, 0.64, 9.88], "Mg33": [7.96, 3.09, 7.39], "Mg34": [3.9, 9.6, 8.66], "Mg35": [5.98, 0.21, 10.63], "Mg36": [9.9, 3.89, 0.16], "Mg37": [1.71, 7.2, 4.77], "Mg38": [6.58, 9.02, 5.76], "Mg39": [1.33, 8.95, 7.93], "Mg40": [2.93, 4.34, 5.94], "Mg41": [3.59, 1.8, 4.21], "Mg42": [4.37, 4.91, 9.1], "Mg43": [9.98, 1.05, 2.37], "Mg44": [0.39, 7.25, 2.09], "O45": [5.7, 1.5, 4.0], "O46": [10.15, 7.26, 3.76], "O47": [1.33, 4.84, 7.26], "O48": [9.46, 6.09, 6.3], "O49": [1.82, 7.02, 0.8], "O50": [4.99, 0.96, 9.04], "O51": [2.54, 5.44, 9.72], "O52": [7.84, 9.97, 10.31], "O53": [6.24, 9.16, 3.88], "O54": [4.87, 9.74, 6.64], "O55": [8.09, 7.31, 9.12], "O56": [8.47, 1.66, 8.68], "O57": [9.7, 8.46, 0.71], "O58": [0.56, 7.33, 8.94], "O59": [0.38, 5.21, 1.72], "O60": [7.21, 9.8, 7.57], "O61": [4.3, 3.75, 4.61], "O62": [-0.16, 4.63, 9.3], "O63": [9.19, 4.47, 3.9], "O64": [2.23, 8.13, 3.03], "O65": [3.18, 5.26, 2.06], "O66": [3.04, 1.4, 0.02], "O67": [9.75, 0.51, 6.35], "O68": [9.53, 3.25, 6.27], "O69": [-0.35, 9.75, 8.82], "O70": [7.2, 2.04, 0.5], "O71": [3.58, 2.65, 2.39], "O72": [1.2, 8.77, 5.97], "O73": [5.58, 8.85, 9.58], "O74": [4.86, 6.79, 2.92], "O75": [3.26, 3.12, 8.54], "O76": [2.59, 0.02, 7.49], "O77": [5.27, 10.39, 1.46], "O78": [1.7, 3.54, 0.2], "O79": [7.38, 6.5, 4.08], "O80": [0.81, 2.7, 2.74], "O81": [6.86, 1.73, 6.55], "O82": [6.26, 4.2, 2.49], "O83": [1.39, 5.01, 4.65], "O84": [1.92, 0.38, 2.01], "O85": [6.06, 7.38, 7.02], "O86": [0.24, 10.21, 3.8], "O87": [3.47, 7.71, 5.59], "O88": [10.11, 1.62, 0.37], "O89": [4.01, 7.94, 0.6], "O90": [4.95, 3.56, 10.54], "O91": [1.08, 2.06, 8.36], "O92": [7.18, 4.68, 8.12], "O93": [6.96, 7.98, 1.43], "O94": [2.16, 9.3, 9.86], "O95": [4.42, 1.91, 6.47], "O96": [6.82, 4.07, 5.32], "O97": [4.34, 5.33, 7.08], "O98": [3.04, -0.04, 4.55], "O99": [5.75, 6.18, 9.93], "O100": [3.27, 7.72, 8.31], "O101": [1.92, 2.39, 5.91], "O102": [8.03, 0.1, 2.45], "O103": [8.56, 8.67, 5.49], "O104": [8.01, 4.65, 0.22], "Si105": [0.39, 2.0, 6.72]}}, "gap_in_hse06_ev": 5.15, "gap_in_r2scan_ev": 4.05, "levels": [{"charges": "+1/0", "above_valence_edge_in_hse06_ev": 5.09, "below_conduction_edge_in_hse06_ev": 0.06, "above_valence_edge_in_r2scan_ev": 4.15, "notes_on_hse06": ["Here a carrier lies mainly on the film's atoms beyond the defect's first neighbours at charge 0, in a trap that the film has anyway or that the defect made."]}, {"charges": "0/−1", "above_valence_edge_in_hse06_ev": 4.67, "below_conduction_edge_in_hse06_ev": 0.48, "above_valence_edge_in_r2scan_ev": 3.8, "notes_on_hse06": ["Here a carrier lies mainly on the film's atoms beyond the defect's first neighbours at charge 0, in a trap that the film has anyway or that the defect made."]}, {"charges": "+1/−1", "above_valence_edge_in_hse06_ev": 4.88, "below_conduction_edge_in_hse06_ev": 0.27, "above_valence_edge_in_r2scan_ev": 3.98}], "vertical_levels": [{"from_charge": "−1", "to_charge": "0", "above_valence_edge_in_hse06_ev": 1.77, "below_conduction_edge_in_hse06_ev": 3.37}], "states_in_hse06": [{"charge": "+1", "unpaired_electrons": 0, "lowest_of_the_charges_tried_at_fermi_levels": "below 4.88 eV", "formation_energy_in_r2scan_ev": -1.48, "correction_included_in_hse06_ev": 0.19, "bonds_of_the_added_Si": "O at 1.61, O at 1.62, O at 1.64, O at 1.65 Å", "unpaired_electrons_tried_in_either_method": [0], "starts": {"HSE06": 1, "r²SCAN": 8}, "largest_force_ev_per_angstrom": 0.017, "relaxed_positions_of_atoms_that_moved_over_0.15_angstrom": {"Al4": [6.44, 0.08, 3.09], "Al7": [8.54, 0.34, 7.67], "Al11": [5.54, 2.7, 5.15], "Al12": [3.07, 1.77, 7.22], "Al29": [5.76, 0.72, 7.38], "Mg41": [4.03, 1.15, 3.17], "O60": [7.21, 9.67, 7.68], "O67": [9.93, 0.63, 6.41], "O71": [3.7, 2.78, 2.19], "O77": [5.2, 10.5, 1.64], "O81": [7.22, 1.31, 6.63], "O84": [2.24, 0.47, 2.16], "O91": [0.85, 2.15, 8.45], "O95": [4.7, 2.0, 6.57], "O96": [6.83, 3.92, 5.36], "O101": [1.83, 2.37, 6.1], "Si105": [0.43, 2.05, 6.89]}}, {"charge": "0", "unpaired_electrons": 1, "carriers": "some trapped elsewhere in the film", "formation_energy_in_r2scan_ev": 2.67, "bonds_of_the_added_Si": "O at 1.61, O at 1.62, O at 1.64, O at 1.66 Å", "atoms_with_most_spin": [{"atom": "Al16", "spin": 0.25, "from_the_added_atom_angstrom": 5.0, "bonds": "O at 1.81, O at 1.81, O at 1.88, O at 1.95 Å"}, {"atom": "Mg43", "spin": 0.17, "from_the_added_atom_angstrom": 4.4, "bonds": "O at 2.01, O at 2.04, O at 2.09, O at 2.13 Å"}], "other_minima": [{"uncorrected_energy_over_this_in_hse06_ev": 0.75, "unpaired_electrons": 1, "carriers": "on or beside the defect"}, {"uncorrected_energy_over_this_in_hse06_ev": 0.88, "unpaired_electrons": 1, "carriers": "on or beside the defect"}], "unpaired_electrons_tried_in_either_method": [1], "starts": {"HSE06": 3, "r²SCAN": 21}, "largest_force_ev_per_angstrom": 0.02, "relaxed_positions_of_atoms_that_moved_over_0.15_angstrom": {"Al4": [6.42, 0.05, 3.09], "Al7": [8.54, 0.32, 7.67], "Al9": [6.7, 8.17, 8.45], "Al11": [5.53, 2.68, 5.13], "Al12": [3.08, 1.77, 7.23], "Al16": [7.54, 4.48, 3.75], "Al29": [5.75, 0.71, 7.37], "Mg41": [4.0, 1.13, 3.16], "Mg43": [9.76, 1.3, 2.51], "O60": [7.21, 9.65, 7.68], "O63": [9.32, 4.56, 4.09], "O67": [9.92, 0.62, 6.41], "O71": [3.69, 2.75, 2.16], "O77": [5.19, 10.47, 1.62], "O81": [7.22, 1.29, 6.62], "O84": [2.26, 0.46, 2.14], "O88": [10.13, 1.51, 0.46], "O91": [0.86, 2.13, 8.47], "O95": [4.7, 2.0, 6.57], "O96": [6.85, 3.87, 5.31], "O101": [1.83, 2.36, 6.12], "Si105": [0.43, 2.03, 6.9]}}, {"charge": "−1", "unpaired_electrons": 0, "carriers": "on or beside the defect", "lowest_of_the_charges_tried_at_fermi_levels": "above 4.88 eV", "formation_energy_in_r2scan_ev": 6.47, "correction_included_in_hse06_ev": 0.18, "bonds_of_the_added_Si": "O at 1.67, O at 1.74, O at 1.74, Mg at 2.71 Å", "unpaired_electrons_tried_in_either_method": [0, 2], "starts": {"HSE06": 2, "r²SCAN": 33}, "largest_force_ev_per_angstrom": 0.029, "relaxed_positions_of_atoms_that_moved_over_0.15_angstrom": {"Al3": [2.21, 2.37, 1.48], "Al4": [6.38, 0.07, 3.13], "Al7": [8.61, 0.37, 7.76], "Al8": [4.38, 4.43, 2.8], "Al10": [1.41, 3.78, 8.96], "Al11": [5.45, 2.79, 5.11], "Al12": [2.33, 1.77, 7.43], "Al13": [0.52, 4.5, 3.23], "Al25": [3.5, 9.63, 5.87], "Al28": [8.4, 1.16, 10.56], "Al29": [5.55, 1.03, 7.36], "Mg32": [0.93, 0.69, 9.98], "Mg33": [8.06, 3.04, 7.54], "Mg38": [6.71, 9.07, 5.84], "Mg39": [1.23, 9.11, 7.87], "Mg41": [4.02, 1.23, 3.15], "Mg43": [10.03, 1.3, 2.76], "O46": [10.2, 7.1, 3.7], "O53": [6.1, 9.06, 3.95], "O54": [5.05, 9.87, 6.72], "O56": [8.55, 1.73, 8.94], "O60": [7.6, 9.42, 7.61], "O61": [4.25, 3.95, 4.49], "O65": [3.04, 5.34, 2.03], "O71": [3.78, 2.86, 2.14], "O72": [0.99, 8.61, 6.03], "O74": [4.87, 6.55, 2.91], "O77": [5.2, 10.56, 1.64], "O80": [0.99, 2.91, 2.7], "O81": [7.18, 1.36, 6.91], "O84": [2.28, 0.52, 2.19], "O86": [0.33, 10.02, 3.7], "O87": [3.49, 7.86, 5.65], "O88": [10.13, 1.56, 0.64], "O89": [4.11, 8.06, 0.74], "O91": [1.0, 2.04, 8.56], "O95": [4.54, 2.18, 6.51], "O98": [3.22, -0.01, 4.53], "O101": [1.63, 2.33, 5.92], "O102": [8.06, -0.01, 2.59], "O103": [8.51, 8.64, 5.19], "Si105": [-0.02, 1.91, 5.58]}}]}